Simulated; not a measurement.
{"series": "recombinative desorption, as the cover of the other sites changes (reaction: I* + H* → HI(g); crystal: Ge; face: (001)-2×1; at neighbouring atoms of two dimers in one row (Ge–I and Ge–H))", "what_changes": "the cover of the other sites", "about": "These values are gathered from the members' own records, and the series may have further members that aren't given here. A pair of members is compared in the methods that have both. The methods disagree on it if two put it in opposite orders, each by more than any stated margin, and it's otherwise too close to tell if one is within that margin. Signs are counted likewise. A percentage is null where the mean size is within the margin. Agreement between methods doesn't show that they're right.", "quantities": [{"quantity": "the largest rise on the whole way from the reactants to the products, any desorption included, in eV", "methods_and_checks": [{"for": ["H"], "about": "Plane-wave PAW DFT on slabs in the DFT code, with no zero-point terms. A learned potential proposed the structures, r²SCAN+rVV10 converged them, and any other method is a single point on those. This sort of step missed our check against measurements. Against 6 measured barriers to the desorption of H₂ from Si, Ge and diamond, and of HCl and HBr from Ge, with zero-point terms added and the lowest of our mechanisms for each, r²SCAN+rVV10 was off by 0.33 eV on average (15% of their mean size), and too high in 4. On the same structures the error was 0.34 eV (15%) in HSE06-D3(BJ), 0.43 eV (19%) in rev-vdW-DF2, 0.49 eV (21%) in RPBE. Of 8 differences over 0.3 eV between those cases, r²SCAN+rVV10 had the right sign in 8, and was off by 0.63 eV (39%) on average. Most of the references rest on desorption peaks with an assumed prefactor, and are uncertain by about 15%. The largest misses, on diamond, are each for one mechanism. RPBE has no dispersion term, so can put a state that dispersion binds, as it does a large adsorbed molecule, far too high. The methods' agreement is therefore also counted without it. A value “on a cluster” is a hybrid's on the slab, corrected to the named method on a cluster that is cut from it, and so isn't independent of that hybrid's."}, {"for": ["none"], "about": "Plane-wave PAW DFT on slabs in the DFT code, with no zero-point terms. A learned potential proposed the structures, r²SCAN+rVV10 converged them, and any other method is a single point on those. This sort of step missed our check against measurements. Against 6 measured barriers to the desorption of H₂ from Si, Ge and diamond, and of HCl and HBr from Ge, with zero-point terms added and the lowest of our mechanisms for each, r²SCAN+rVV10 was off by 0.33 eV on average (15% of their mean size), and too high in 4. On the same structures the error was 0.34 eV (15%) in HSE06-D3(BJ), 0.43 eV (19%) in rev-vdW-DF2, 0.49 eV (21%) in RPBE. Of 8 differences over 0.3 eV between those cases, r²SCAN+rVV10 had the right sign in 8, and was off by 0.63 eV (39%) on average. Most of the references rest on desorption peaks with an assumed prefactor, and are uncertain by about 15%. The largest misses, on diamond, are each for one mechanism. RPBE has no dispersion term, so can put a state that dispersion binds, as it does a large adsorbed molecule, far too high. The methods' agreement is therefore also counted without it."}], "members": [{"member": "H", "note": "No saddle was found.", "r²SCAN+rVV10": 2.68, "HSE06-D3(BJ)": 2.78, "rev-vdW-DF2": 2.22, "RPBE": 1.89, "ωB97M-V on a cluster": 2.81}, {"member": "none", "note": "No saddle was found.", "r²SCAN+rVV10": 2.11, "HSE06-D3(BJ)": 2.15, "rev-vdW-DF2": 1.76, "RPBE": 1.35}], "agreement": {"margin": 0.03, "all methods but RPBE and ωB97M-V on a cluster": {"on_each_member's_sign": {"agree": 2, "disagree": 0}, "on_each_pair's_order": {"agree": 1, "disagree": 0}}, "all methods": {"on_each_member's_sign": {"agree": 2, "disagree": 0}, "on_each_pair's_order": {"agree": 1, "disagree": 0}}, "HSE06-D3(BJ) against r²SCAN+rVV10": {"on_each_member's_sign": {"agree": 2, "disagree": 0}, "on_each_pair's_order": {"agree": 1, "disagree": 0}, "mean_difference": 0.07, "mean_absolute_difference_as_percent_of_the_mean_size": 2.9, "mean_absolute_difference_in_changes_between_members_as_percent_of_their_mean_size": 10.5}, "rev-vdW-DF2 against r²SCAN+rVV10": {"on_each_member's_sign": {"agree": 2, "disagree": 0}, "on_each_pair's_order": {"agree": 1, "disagree": 0}, "mean_difference": -0.405, "mean_absolute_difference_as_percent_of_the_mean_size": 16.9, "mean_absolute_difference_in_changes_between_members_as_percent_of_their_mean_size": 19.3}, "RPBE against r²SCAN+rVV10": {"on_each_member's_sign": {"agree": 2, "disagree": 0}, "on_each_pair's_order": {"agree": 1, "disagree": 0}, "mean_difference": -0.775, "mean_absolute_difference_as_percent_of_the_mean_size": 32.4, "mean_absolute_difference_in_changes_between_members_as_percent_of_their_mean_size": 5.3}}}, {"quantity": "the reaction energy, in eV", "methods_and_checks": [{"for": ["H"], "about": "Plane-wave PAW DFT on slabs in the DFT code, with no zero-point terms. A learned potential proposed the structures, r²SCAN+rVV10 converged them, and any other method is a single point on those. This sort of step missed our check against measurements. Against 6 measured barriers to the desorption of H₂ from Si, Ge and diamond, and of HCl and HBr from Ge, with zero-point terms added and the lowest of our mechanisms for each, r²SCAN+rVV10 was off by 0.33 eV on average (15% of their mean size), and too high in 4. On the same structures the error was 0.34 eV (15%) in HSE06-D3(BJ), 0.43 eV (19%) in rev-vdW-DF2, 0.49 eV (21%) in RPBE. Of 8 differences over 0.3 eV between those cases, r²SCAN+rVV10 had the right sign in 8, and was off by 0.63 eV (39%) on average. Most of the references rest on desorption peaks with an assumed prefactor, and are uncertain by about 15%. The largest misses, on diamond, are each for one mechanism. RPBE has no dispersion term, so can put a state that dispersion binds, as it does a large adsorbed molecule, far too high. The methods' agreement is therefore also counted without it. A value “on a cluster” is a hybrid's on the slab, corrected to the named method on a cluster that is cut from it, and so isn't independent of that hybrid's."}, {"for": ["none"], "about": "Plane-wave PAW DFT on slabs in the DFT code, with no zero-point terms. A learned potential proposed the structures, r²SCAN+rVV10 converged them, and any other method is a single point on those. This sort of step missed our check against measurements. Against 6 measured barriers to the desorption of H₂ from Si, Ge and diamond, and of HCl and HBr from Ge, with zero-point terms added and the lowest of our mechanisms for each, r²SCAN+rVV10 was off by 0.33 eV on average (15% of their mean size), and too high in 4. On the same structures the error was 0.34 eV (15%) in HSE06-D3(BJ), 0.43 eV (19%) in rev-vdW-DF2, 0.49 eV (21%) in RPBE. Of 8 differences over 0.3 eV between those cases, r²SCAN+rVV10 had the right sign in 8, and was off by 0.63 eV (39%) on average. Most of the references rest on desorption peaks with an assumed prefactor, and are uncertain by about 15%. The largest misses, on diamond, are each for one mechanism. RPBE has no dispersion term, so can put a state that dispersion binds, as it does a large adsorbed molecule, far too high. The methods' agreement is therefore also counted without it."}], "members": [{"member": "H", "r²SCAN+rVV10": 2.68, "HSE06-D3(BJ)": 2.78, "rev-vdW-DF2": 2.22, "RPBE": 1.89, "ωB97M-V on a cluster": 2.81}, {"member": "none", "r²SCAN+rVV10": 2.11, "HSE06-D3(BJ)": 2.15, "rev-vdW-DF2": 1.76, "RPBE": 1.35}], "agreement": {"margin": 0.03, "all methods but RPBE and ωB97M-V on a cluster": {"on_each_member's_sign": {"agree": 2, "disagree": 0}, "on_each_pair's_order": {"agree": 1, "disagree": 0}}, "all methods": {"on_each_member's_sign": {"agree": 2, "disagree": 0}, "on_each_pair's_order": {"agree": 1, "disagree": 0}}, "HSE06-D3(BJ) against r²SCAN+rVV10": {"on_each_member's_sign": {"agree": 2, "disagree": 0}, "on_each_pair's_order": {"agree": 1, "disagree": 0}, "mean_difference": 0.07, "mean_absolute_difference_as_percent_of_the_mean_size": 2.9, "mean_absolute_difference_in_changes_between_members_as_percent_of_their_mean_size": 10.5}, "rev-vdW-DF2 against r²SCAN+rVV10": {"on_each_member's_sign": {"agree": 2, "disagree": 0}, "on_each_pair's_order": {"agree": 1, "disagree": 0}, "mean_difference": -0.405, "mean_absolute_difference_as_percent_of_the_mean_size": 16.9, "mean_absolute_difference_in_changes_between_members_as_percent_of_their_mean_size": 19.3}, "RPBE against r²SCAN+rVV10": {"on_each_member's_sign": {"agree": 2, "disagree": 0}, "on_each_pair's_order": {"agree": 1, "disagree": 0}, "mean_difference": -0.775, "mean_absolute_difference_as_percent_of_the_mean_size": 32.4, "mean_absolute_difference_in_changes_between_members_as_percent_of_their_mean_size": 5.3}}}]}